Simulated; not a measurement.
{"formula": "VOF2", "space_group": "P1", "property": "orbital make-up of the electronic states", "method": {"name": "r²SCAN+U (U = 1 eV on V), with Löwdin's projections of the states", "program": "our DFT code", "known_error": "In our tests on eleven compounds of Cr to Ni, VASP's U, which acts on other orbitals than our DFT code's, gave the d states 1 to 9 points more of the valence edge, in one made the lowest empty state another band's, and moved the d states' centre up by up to 0.4 eV and the anion's p down by up to 0.6 in the five where those were compared, while another choice of orbitals often changes a share by 10 to 60% of itself."}, "notes": ["Our DFT code projects the states on free atoms' orbitals, made orthogonal by Löwdin's method, and our own script averages over energy, so counts and shares are approximate.", "A shell's centre is the mean energy of the middle 80% of its filled states, over all its element's atoms, and its marks are the means around their 10% and 90% points. Its count includes its share of the bonds, so a formally empty shell has one too.", "What a shell has below the lowest energy that is counted, as in the 2s bands of N, O and F, is left out, so its count can be short.", "Energies are from the valence-band top, and states are counted down to −12 eV. A shell may have gaps between its marks, so its centre is a mean and needn't be a level. Weight in a distant band can pull a mark far out, and the centre too.", "The U lowers the filled states of the shell that it acts on and raises the empty ones, so these figures depend on its size.", "The shares of the highest filled and the lowest empty state are means over any states that are degenerate with them. Those within 0.3 eV can differ, since a flatter band nearby can outweigh that state.", "The rest of the states lies in shells that aren't named, such as most elements' outer s, or in no orbital, as between the atoms. Most metals' empty p shells aren't projected on, so their neighbours' counts and shares take in part of that weight.", "The remaining notes are on the crystal's structure and ground state.", "In our tests on five chlorides and bromides, the gap in r²SCAN with a U was up to 1.5 eV too narrow. We have tested no fluoride, whose gap may be several eV too narrow.", "r²SCAN+U can choose the wrong magnetic order, or give one to a crystal that really has none.", "A U can give moments to a compound with one d electron that really has none, as it does the metal SrVO₃, and VO₂, whose ions really pair."], "caution": "The crystal's structure or ground state is in some doubt; see the notes after the results.", "structure": {"cell": {"a": 5.095, "b": 5.305, "c": 11.574, "alpha": 100.88, "beta": 102.41, "gamma": 89.98}, "sites": [["V", "1a", 0, 0, 0], ["V", "1a", 0.1535, 0.1074, 0.3269], ["V", "1a", 0.333, 0.3304, 0.6684], ["V", "1a", 0.4857, 0.5057, 0.9936], ["V", "1a", 0.6562, 0.6468, 0.3332], ["V", "1a", 0.8189, 0.8352, 0.6609], ["O", "1a", 0.2581, 0.1921, 0.022], ["O", "1a", 0.3823, 0.8999, 0.3011], ["O", "1a", 0.5928, 0.5216, 0.6934], ["O", "1a", 0.6548, 0.7442, 0.9734], ["O", "1a", 0.908, 0.8548, 0.3536], ["O", "1a", 0.9842, 0.0745, 0.6392], ["F", "1a", 0.0621, 0.5691, 0.6233], ["F", "1a", 0.1841, 0.6952, 0.0374], ["F", "1a", 0.2712, 0.398, 0.8311], ["F", "1a", 0.3051, 0.205, 0.4981], ["F", "1a", 0.3279, 0.409, 0.3035], ["F", "1a", 0.5119, 0.0207, 0.7012], ["F", "1a", 0.6093, 0.7155, 0.4985], ["F", "1a", 0.6421, 0.5239, 0.163], ["F", "1a", 0.727, 0.2369, 0.9535], ["F", "1a", 0.8578, 0.3517, 0.3635], ["F", "1a", 0.944, 0.0681, 0.1633], ["F", "1a", 0.978, 0.8602, 0.8308]], "relaxed_in": "r²SCAN+U (U = 1 eV on V)", "starting_structure": "a calculated one from the Materials Project"}, "values": {"filled_shells": {"V 3d": {"electrons_per_atom": 2.9, "centre_eV": -3.42, "lower_mark_eV": -6.2, "upper_mark_eV": -0.1}, "O 2p": {"electrons_per_atom": 4.6, "centre_eV": -3.42, "lower_mark_eV": -5.5, "upper_mark_eV": -2.3}, "F 2p": {"electrons_per_atom": 5.6, "centre_eV": -4.66, "lower_mark_eV": -6.3, "upper_mark_eV": -2.9}}, "shares_within_0.3_eV_of_the_valence_band_top_percent": {"V 3d": 80, "F 2p": 17, "O 2p": 1, "the rest": 1}, "shares_within_0.3_eV_of_the_conduction_band_bottom_percent": {"V 3d": 77, "O 2p": 17, "F 2p": 4, "the rest": 2}, "shares_of_the_highest_filled_state_percent": {"V 3d": 76, "F 2p": 20, "O 2p": 2, "the rest": 1}, "shares_of_the_lowest_empty_state_percent": {"V 3d": 79, "O 2p": 17, "F 2p": 2, "the rest": 2}, "other_spins_edge_below_the_valence_band_top_eV": 0.09, "other_spins_edge_above_the_conduction_band_bottom_eV": 0.8, "top_and_bottom_have_opposite_spins": false}, "ground_state": {"method": "r²SCAN+U", "program": "our DFT code", "energy_above_hull_meV_per_atom": 21, "magnetic_order": "ferrimagnetic", "kind_of_order_is_decided_in_this_method": false}, "notes_on_the_results": {"notes": ["The remaining notes are on the crystal's structure and ground state.", "The crystal lies 21 meV per atom above another structure of this formula, one from our own calculations in space group Cc.", "The magnetic order is undecided, since the lowest states are too close to rank with confidence.", "The electrons with a U may settle in several states, and this is the lowest that a search found in this cell."]}, "run_times": {"this_property": ["Our DFT code, r²SCAN+U single point with density of states (24 atoms, 75 k-points, 605-point k-mesh for the density of states, spin-polarised): 6.0 min on 16 vCPUs (AMD EPYC)."]}}